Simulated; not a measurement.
{"formula": "SnGeO4", "space_group": "Cmmm", "property": "band gap under pressure", "method": {"name": "r²SCAN, from cells of slightly less and more volume with the shape and atoms relaxed, at 0 K", "program": "dft", "known_error": "In our tests of r²SCAN on nine mostly stiff crystals without moments, the gap's dE/d ln V was on average 1.0 eV from the measured one and its dE/dP 7 meV per GPa, though a soft crystal's error per GPa can be many times that."}, "notes": ["The slopes leave out spin–orbit coupling, which can change them.", "The remaining notes are on the crystal's structure and ground state.", "The gap of an oxide of Zn, Cd, In or tetravalent Sn in r²SCAN is often half the real one."], "structure": {"cell": {"a": 6.428, "b": 6.545, "c": 3.043}, "sites": [["Sn", "2a", 0, 0, 0], ["Ge", "2c", 0.5, 0, 0.5], ["O", "4h", 0.2084, 0, 0.5], ["O", "4i", 0, 0.3166, 0]], "relaxed_in": "r²SCAN", "starting_structure": "a calculated one from the Open Quantum Materials Database"}, "values": {"gap_slope_with_pressure_meV_per_GPa": 52.3, "gap_slope_with_log_volume_eV": -11.8, "least_direct_gap_slope_with_log_volume_eV": -11.8, "hydrostatic_bulk_modulus_GPa": 226}, "ground_state": {"method": "r²SCAN", "program": "dft", "energy_above_hull_meV_per_atom": 51, "band_gap_eV": 1.83, "band_gap_with_spin_orbit_eV": 1.84, "magnetic_order": "none"}, "notes_on_the_results": {"notes": ["With 2% less and more volume (steps of 0.02 in ln V), and the shape and atoms relaxed, the pressure changes by +4.76 and −4.28 GPa, which is a bulk modulus of 226 GPa. Each 1% of volume changes a by 0.38%, b by 0.42% and c by 0.20%.", "The r²SCAN gap changes by +242 meV when squeezed and by −231 meV when stretched, so dE/d ln V is −11.81 eV and dE/dP is 52.3 meV per GPa.", "The gap stays direct, so the least direct gap has nearly the same slope."]}, "run_times": {"this_property": ["r²SCAN relaxation in a fixed cell, 6 runs (6 atoms, 576 k-points): from 10 s (2 steps) to 12 s (4 steps) on 4 vCPUs (AMD EPYC), summing to 64 s.", "r²SCAN single point with band energies, 3 runs (6 atoms, bands at 85 k-points): from 6 s (128 k-points) to 7 s (144 k-points) on 4 vCPUs (AMD EPYC), summing to 19 s.", "Together these used 5.5 vCPU-minutes."]}}